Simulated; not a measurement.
{"series": "On ScF₃(100) at its fivefold site, BL₃ hands one L to one Sc atom, and leaves with one of the surface's halogen atoms", "what_changes": "the ligand L", "about": "These values are gathered from the members' own records, and the series may have further members that aren't given here. A pair of members is compared in the methods that have both. The methods disagree on it if two put it in opposite orders, each by more than any stated margin, and it's otherwise too close to tell if one is within that margin. Signs are counted likewise. A percentage is null where the mean size is within the margin. Agreement between methods doesn't show that they're right.", "quantities": [{"quantity": "the barrier from the lowest earlier minimum on the surface to the saddle, in eV", "methods_and_checks": ["A model of a step in thermal atomic layer etching. Materials and reagents are varied systematically, so this pair needn't be a known or workable etch. A star marks what is bound to the surface. Each gas is the one written molecule, though some would condense or form dimers, as those of Al and Ga do strongly. Plane-wave PAW DFT on slabs in the DFT code, with no zero-point terms. A learned potential proposed the structures, r²SCAN+rVV10 converged them, and any other method is a single point on those. This sort missed our check against the temperatures at which chlorosilanes begin to exchange Cl for F on fluoride powders, which tests only an order. Over 14 cases, the path's highest point over the free reagent in r²SCAN+rVV10 put 16 of 22 like pairs (73%) in the measured order, where the mark was 75% and chance gives 50%. No other reagent or sort of surface was tested. Si(CH₃)₄, which doesn't react, lay above SiCl₄ on 5 of the 5 fluorides that have both values, where the mark was 5 of 6. No single step's measured barrier was found. RPBE has no dispersion term, so can put a state that dispersion binds, as it does a large adsorbed molecule, far too high. The methods' agreement is therefore also counted without it. A search with twice the effort and another seed led DFT to a highest saddle or a product over 0.1 eV lower in 8 of 28 repeated cases (by up to 1.19 eV), and to another sort of outcome in 3. On bare oxides alone, it found a lower one in 4 of 7. "], "members": [{"member": "Br", "note": "F* + BBr₃ → Br* + BFBr₂. B goes to a terminal F that isn't bonded to that Sc atom. The B–F bond is already made at the path's start, so its saddle is only a later part's, and an earlier one may lie higher. In r²SCAN+rVV10 this path's own products lie 0.5 eV above the saddle. Its own record lists a doubt.", "r²SCAN+rVV10": 0.26, "HSE06-D3(BJ)": 0.33, "rev-vdW-DF2": 0.27, "RPBE": 0.28, "ωB97M-V": 0.28}, {"member": "Cl", "note": "F* + BCl₃ → Cl* + BFCl₂. B goes to a terminal F that isn't bonded to that Sc atom. The B–F bond is already made at the path's start, so its saddle is only a later part's, and an earlier one may lie higher. In r²SCAN+rVV10 this path's own products lie 0.5 eV above the saddle. Its own record lists a doubt.", "r²SCAN+rVV10": 0.25, "HSE06-D3(BJ)": 0.33, "rev-vdW-DF2": 0.26, "RPBE": 0.27, "ωB97M-V": 0.28}], "agreement": {"margin": 0.03, "all methods but RPBE": {"on_each_member's_sign": {"agree": 2, "disagree": 0}, "on_each_pair's_order": {"agree": 0, "disagree": 0, "too_close_to_tell": 1}}, "all methods": {"on_each_member's_sign": {"agree": 2, "disagree": 0}, "on_each_pair's_order": {"agree": 0, "disagree": 0, "too_close_to_tell": 1}}, "HSE06-D3(BJ) against r²SCAN+rVV10": {"on_each_member's_sign": {"agree": 2, "disagree": 0}, "on_each_pair's_order": {"agree": 0, "disagree": 0, "too_close_to_tell": 1}, "mean_difference": 0.075, "mean_absolute_difference_as_percent_of_the_mean_size": 29.4, "mean_absolute_difference_in_changes_between_members_as_percent_of_their_mean_size": null}, "rev-vdW-DF2 against r²SCAN+rVV10": {"on_each_member's_sign": {"agree": 2, "disagree": 0}, "on_each_pair's_order": {"agree": 0, "disagree": 0, "too_close_to_tell": 1}, "mean_difference": 0.01, "mean_absolute_difference_as_percent_of_the_mean_size": 3.9, "mean_absolute_difference_in_changes_between_members_as_percent_of_their_mean_size": null}, "ωB97M-V against r²SCAN+rVV10": {"on_each_member's_sign": {"agree": 2, "disagree": 0}, "on_each_pair's_order": {"agree": 0, "disagree": 0, "too_close_to_tell": 1}, "mean_difference": 0.025, "mean_absolute_difference_as_percent_of_the_mean_size": 9.8, "mean_absolute_difference_in_changes_between_members_as_percent_of_their_mean_size": null}, "RPBE against r²SCAN+rVV10": {"on_each_member's_sign": {"agree": 2, "disagree": 0}, "on_each_pair's_order": {"agree": 0, "disagree": 0, "too_close_to_tell": 1}, "mean_difference": 0.02, "mean_absolute_difference_as_percent_of_the_mean_size": 7.8, "mean_absolute_difference_in_changes_between_members_as_percent_of_their_mean_size": null}}}, {"quantity": "the largest rise on the whole way from the reactants to the products, any desorption included, in eV", "methods_and_checks": ["A model of a step in thermal atomic layer etching. Materials and reagents are varied systematically, so this pair needn't be a known or workable etch. A star marks what is bound to the surface. Each gas is the one written molecule, though some would condense or form dimers, as those of Al and Ga do strongly. Plane-wave PAW DFT on slabs in the DFT code, with no zero-point terms. A learned potential proposed the structures, r²SCAN+rVV10 converged them, and any other method is a single point on those. This sort missed our check against the temperatures at which chlorosilanes begin to exchange Cl for F on fluoride powders, which tests only an order. Over 14 cases, the path's highest point over the free reagent in r²SCAN+rVV10 put 16 of 22 like pairs (73%) in the measured order, where the mark was 75% and chance gives 50%. No other reagent or sort of surface was tested. Si(CH₃)₄, which doesn't react, lay above SiCl₄ on 5 of the 5 fluorides that have both values, where the mark was 5 of 6. No single step's measured barrier was found. RPBE has no dispersion term, so can put a state that dispersion binds, as it does a large adsorbed molecule, far too high. The methods' agreement is therefore also counted without it. A search with twice the effort and another seed led DFT to a highest saddle or a product over 0.1 eV lower in 8 of 28 repeated cases (by up to 1.19 eV), and to another sort of outcome in 3. On bare oxides alone, it found a lower one in 4 of 7. "], "members": [{"member": "Br", "note": "F* + BBr₃ → Br* + BFBr₂. B goes to a terminal F that isn't bonded to that Sc atom. The B–F bond is already made at the path's start, so its saddle is only a later part's, and an earlier one may lie higher. In r²SCAN+rVV10 this path's own products lie 0.5 eV above the saddle. In r²SCAN+rVV10 it is the leaving molecule's desorption (with any later settling of the surface), after the exchange, from the most strongly bound state that a separate search found, into which no path was calculated. Along the path alone it's 1.45 eV. Its own record lists a doubt.", "r²SCAN+rVV10": 1.64, "HSE06-D3(BJ)": 1.59, "rev-vdW-DF2": 1.27, "RPBE": 0.33, "ωB97M-V": 1.63}, {"member": "Cl", "note": "F* + BCl₃ → Cl* + BFCl₂. B goes to a terminal F that isn't bonded to that Sc atom. The B–F bond is already made at the path's start, so its saddle is only a later part's, and an earlier one may lie higher. In r²SCAN+rVV10 this path's own products lie 0.5 eV above the saddle. In r²SCAN+rVV10 it is the leaving molecule's desorption (with any later settling of the surface), after the exchange, from the most strongly bound state that a separate search found, into which no path was calculated. Along the path alone it's 1.30 eV. Its own record lists a doubt.", "r²SCAN+rVV10": 1.52, "HSE06-D3(BJ)": 1.41, "rev-vdW-DF2": 1.17, "RPBE": 0.27, "ωB97M-V": 1.53}], "agreement": {"margin": 0.03, "all methods but RPBE": {"on_each_member's_sign": {"agree": 2, "disagree": 0}, "on_each_pair's_order": {"agree": 1, "disagree": 0}}, "all methods": {"on_each_member's_sign": {"agree": 2, "disagree": 0}, "on_each_pair's_order": {"agree": 1, "disagree": 0}}, "HSE06-D3(BJ) against r²SCAN+rVV10": {"on_each_member's_sign": {"agree": 2, "disagree": 0}, "on_each_pair's_order": {"agree": 1, "disagree": 0}, "mean_difference": -0.08, "mean_absolute_difference_as_percent_of_the_mean_size": 5.1, "mean_absolute_difference_in_changes_between_members_as_percent_of_their_mean_size": 50.0}, "rev-vdW-DF2 against r²SCAN+rVV10": {"on_each_member's_sign": {"agree": 2, "disagree": 0}, "on_each_pair's_order": {"agree": 1, "disagree": 0}, "mean_difference": -0.36, "mean_absolute_difference_as_percent_of_the_mean_size": 22.8, "mean_absolute_difference_in_changes_between_members_as_percent_of_their_mean_size": 16.7}, "ωB97M-V against r²SCAN+rVV10": {"on_each_member's_sign": {"agree": 2, "disagree": 0}, "on_each_pair's_order": {"agree": 1, "disagree": 0}, "mean_difference": 0.0, "mean_absolute_difference_as_percent_of_the_mean_size": 0.6, "mean_absolute_difference_in_changes_between_members_as_percent_of_their_mean_size": 16.7}, "RPBE against r²SCAN+rVV10": {"on_each_member's_sign": {"agree": 2, "disagree": 0}, "on_each_pair's_order": {"agree": 1, "disagree": 0}, "mean_difference": -1.28, "mean_absolute_difference_as_percent_of_the_mean_size": 81.0, "mean_absolute_difference_in_changes_between_members_as_percent_of_their_mean_size": 50.0}}}, {"quantity": "the saddle's energy from the gas, in eV", "methods_and_checks": ["A model of a step in thermal atomic layer etching. Materials and reagents are varied systematically, so this pair needn't be a known or workable etch. A star marks what is bound to the surface. Each gas is the one written molecule, though some would condense or form dimers, as those of Al and Ga do strongly. Plane-wave PAW DFT on slabs in the DFT code, with no zero-point terms. A learned potential proposed the structures, r²SCAN+rVV10 converged them, and any other method is a single point on those. This sort missed our check against the temperatures at which chlorosilanes begin to exchange Cl for F on fluoride powders, which tests only an order. Over 14 cases, the path's highest point over the free reagent in r²SCAN+rVV10 put 16 of 22 like pairs (73%) in the measured order, where the mark was 75% and chance gives 50%. No other reagent or sort of surface was tested. Si(CH₃)₄, which doesn't react, lay above SiCl₄ on 5 of the 5 fluorides that have both values, where the mark was 5 of 6. No single step's measured barrier was found. RPBE has no dispersion term, so can put a state that dispersion binds, as it does a large adsorbed molecule, far too high. The methods' agreement is therefore also counted without it. A search with twice the effort and another seed led DFT to a highest saddle or a product over 0.1 eV lower in 8 of 28 repeated cases (by up to 1.19 eV), and to another sort of outcome in 3. On bare oxides alone, it found a lower one in 4 of 7. "], "members": [{"member": "Br", "note": "F* + BBr₃ → Br* + BFBr₂. B goes to a terminal F that isn't bonded to that Sc atom. The B–F bond is already made at the path's start, so its saddle is only a later part's, and an earlier one may lie higher. In r²SCAN+rVV10 this path's own products lie 0.5 eV above the saddle. Its own record lists a doubt.", "r²SCAN+rVV10": -1.23, "HSE06-D3(BJ)": -1.14, "rev-vdW-DF2": -0.88, "RPBE": 0.12, "ωB97M-V": -1.24}, {"member": "Cl", "note": "F* + BCl₃ → Cl* + BFCl₂. B goes to a terminal F that isn't bonded to that Sc atom. The B–F bond is already made at the path's start, so its saddle is only a later part's, and an earlier one may lie higher. In r²SCAN+rVV10 this path's own products lie 0.5 eV above the saddle. Its own record lists a doubt.", "r²SCAN+rVV10": -1.02, "HSE06-D3(BJ)": -0.86, "rev-vdW-DF2": -0.69, "RPBE": 0.26, "ωB97M-V": -1.04}], "agreement": {"margin": 0.03, "all methods but RPBE": {"on_each_member's_sign": {"agree": 2, "disagree": 0}, "on_each_pair's_order": {"agree": 1, "disagree": 0}}, "all methods": {"on_each_member's_sign": {"agree": 0, "disagree": 2}, "on_each_pair's_order": {"agree": 1, "disagree": 0}}, "HSE06-D3(BJ) against r²SCAN+rVV10": {"on_each_member's_sign": {"agree": 2, "disagree": 0}, "on_each_pair's_order": {"agree": 1, "disagree": 0}, "mean_difference": 0.125, "mean_absolute_difference_as_percent_of_the_mean_size": 11.1, "mean_absolute_difference_in_changes_between_members_as_percent_of_their_mean_size": 33.3}, "rev-vdW-DF2 against r²SCAN+rVV10": {"on_each_member's_sign": {"agree": 2, "disagree": 0}, "on_each_pair's_order": {"agree": 1, "disagree": 0}, "mean_difference": 0.34, "mean_absolute_difference_as_percent_of_the_mean_size": 30.2, "mean_absolute_difference_in_changes_between_members_as_percent_of_their_mean_size": 9.5}, "ωB97M-V against r²SCAN+rVV10": {"on_each_member's_sign": {"agree": 2, "disagree": 0}, "on_each_pair's_order": {"agree": 1, "disagree": 0}, "mean_difference": -0.015, "mean_absolute_difference_as_percent_of_the_mean_size": 1.3, "mean_absolute_difference_in_changes_between_members_as_percent_of_their_mean_size": 4.8}, "RPBE against r²SCAN+rVV10": {"on_each_member's_sign": {"agree": 0, "disagree": 2}, "on_each_pair's_order": {"agree": 1, "disagree": 0}, "mean_difference": 1.31, "mean_absolute_difference_as_percent_of_the_mean_size": 116.9, "mean_absolute_difference_in_changes_between_members_as_percent_of_their_mean_size": 33.3}}}, {"quantity": "the adsorption energy, in eV", "methods_and_checks": ["A model of a step in thermal atomic layer etching. Materials and reagents are varied systematically, so this pair needn't be a known or workable etch. A star marks what is bound to the surface. Each gas is the one written molecule, though some would condense or form dimers, as those of Al and Ga do strongly. Plane-wave PAW DFT on slabs in the DFT code, with no zero-point terms. A learned potential proposed the structures, r²SCAN+rVV10 converged them, and any other method is a single point on those. This sort missed our check against the temperatures at which chlorosilanes begin to exchange Cl for F on fluoride powders, which tests only an order. Over 14 cases, the path's highest point over the free reagent in r²SCAN+rVV10 put 16 of 22 like pairs (73%) in the measured order, where the mark was 75% and chance gives 50%. No other reagent or sort of surface was tested. Si(CH₃)₄, which doesn't react, lay above SiCl₄ on 5 of the 5 fluorides that have both values, where the mark was 5 of 6. No single step's measured barrier was found. RPBE has no dispersion term, so can put a state that dispersion binds, as it does a large adsorbed molecule, far too high. The methods' agreement is therefore also counted without it. A search with twice the effort and another seed led DFT to a highest saddle or a product over 0.1 eV lower in 8 of 28 repeated cases (by up to 1.19 eV), and to another sort of outcome in 3. On bare oxides alone, it found a lower one in 4 of 7. "], "members": [{"member": "Br", "note": "F* + BBr₃ → Br* + BFBr₂. The gas is bound as an adduct, by its B to the surface's F. Its own record lists a doubt.", "r²SCAN+rVV10": -1.49, "HSE06-D3(BJ)": -1.47, "rev-vdW-DF2": -1.15, "RPBE": -0.16, "ωB97M-V": -1.52}, {"member": "Cl", "note": "F* + BCl₃ → Cl* + BFCl₂. The gas is bound as an adduct, by its B to the surface's F. Its own record lists a doubt.", "r²SCAN+rVV10": -1.27, "HSE06-D3(BJ)": -1.19, "rev-vdW-DF2": -0.95, "RPBE": -0.01, "ωB97M-V": -1.31}], "agreement": {"margin": 0.03, "all methods but RPBE": {"on_each_member's_sign": {"agree": 2, "disagree": 0}, "on_each_pair's_order": {"agree": 1, "disagree": 0}}, "all methods": {"on_each_member's_sign": {"agree": 1, "disagree": 0, "too_close_to_tell": 1}, "on_each_pair's_order": {"agree": 1, "disagree": 0}}, "HSE06-D3(BJ) against r²SCAN+rVV10": {"on_each_member's_sign": {"agree": 2, "disagree": 0}, "on_each_pair's_order": {"agree": 1, "disagree": 0}, "mean_difference": 0.05, "mean_absolute_difference_as_percent_of_the_mean_size": 3.6, "mean_absolute_difference_in_changes_between_members_as_percent_of_their_mean_size": 27.3}, "rev-vdW-DF2 against r²SCAN+rVV10": {"on_each_member's_sign": {"agree": 2, "disagree": 0}, "on_each_pair's_order": {"agree": 1, "disagree": 0}, "mean_difference": 0.33, "mean_absolute_difference_as_percent_of_the_mean_size": 23.9, "mean_absolute_difference_in_changes_between_members_as_percent_of_their_mean_size": 9.1}, "ωB97M-V against r²SCAN+rVV10": {"on_each_member's_sign": {"agree": 2, "disagree": 0}, "on_each_pair's_order": {"agree": 1, "disagree": 0}, "mean_difference": -0.035, "mean_absolute_difference_as_percent_of_the_mean_size": 2.5, "mean_absolute_difference_in_changes_between_members_as_percent_of_their_mean_size": 4.5}, "RPBE against r²SCAN+rVV10": {"on_each_member's_sign": {"agree": 1, "disagree": 0, "too_close_to_tell": 1}, "on_each_pair's_order": {"agree": 1, "disagree": 0}, "mean_difference": 1.29, "mean_absolute_difference_as_percent_of_the_mean_size": 93.8, "mean_absolute_difference_in_changes_between_members_as_percent_of_their_mean_size": 31.8}}}, {"quantity": "the reaction energy, in eV", "methods_and_checks": ["A model of a step in thermal atomic layer etching. Materials and reagents are varied systematically, so this pair needn't be a known or workable etch. A star marks what is bound to the surface. Each gas is the one written molecule, though some would condense or form dimers, as those of Al and Ga do strongly. Plane-wave PAW DFT on slabs in the DFT code, with no zero-point terms. A learned potential proposed the structures, r²SCAN+rVV10 converged them, and any other method is a single point on those. This sort missed our check against the temperatures at which chlorosilanes begin to exchange Cl for F on fluoride powders, which tests only an order. Over 14 cases, the path's highest point over the free reagent in r²SCAN+rVV10 put 16 of 22 like pairs (73%) in the measured order, where the mark was 75% and chance gives 50%. No other reagent or sort of surface was tested. Si(CH₃)₄, which doesn't react, lay above SiCl₄ on 5 of the 5 fluorides that have both values, where the mark was 5 of 6. No single step's measured barrier was found. RPBE has no dispersion term, so can put a state that dispersion binds, as it does a large adsorbed molecule, far too high. The methods' agreement is therefore also counted without it. A search with twice the effort and another seed led DFT to a highest saddle or a product over 0.1 eV lower in 8 of 28 repeated cases (by up to 1.19 eV), and to another sort of outcome in 3. On bare oxides alone, it found a lower one in 4 of 7. "], "members": [{"member": "Br", "note": "F* + BBr₃ → Br* + BFBr₂. Its own record lists a doubt.", "r²SCAN+rVV10": -0.73, "HSE06-D3(BJ)": -0.68, "rev-vdW-DF2": -0.56, "RPBE": -0.33, "ωB97M-V": -0.8}, {"member": "Cl", "note": "F* + BCl₃ → Cl* + BFCl₂. Its own record lists a doubt.", "r²SCAN+rVV10": -0.56, "HSE06-D3(BJ)": -0.49, "rev-vdW-DF2": -0.42, "RPBE": -0.22, "ωB97M-V": -0.63}], "agreement": {"margin": 0.03, "all methods but RPBE": {"on_each_member's_sign": {"agree": 2, "disagree": 0}, "on_each_pair's_order": {"agree": 1, "disagree": 0}}, "all methods": {"on_each_member's_sign": {"agree": 2, "disagree": 0}, "on_each_pair's_order": {"agree": 1, "disagree": 0}}, "HSE06-D3(BJ) against r²SCAN+rVV10": {"on_each_member's_sign": {"agree": 2, "disagree": 0}, "on_each_pair's_order": {"agree": 1, "disagree": 0}, "mean_difference": 0.06, "mean_absolute_difference_as_percent_of_the_mean_size": 9.3, "mean_absolute_difference_in_changes_between_members_as_percent_of_their_mean_size": 11.8}, "rev-vdW-DF2 against r²SCAN+rVV10": {"on_each_member's_sign": {"agree": 2, "disagree": 0}, "on_each_pair's_order": {"agree": 1, "disagree": 0}, "mean_difference": 0.155, "mean_absolute_difference_as_percent_of_the_mean_size": 24.0, "mean_absolute_difference_in_changes_between_members_as_percent_of_their_mean_size": 17.6}, "ωB97M-V against r²SCAN+rVV10": {"on_each_member's_sign": {"agree": 2, "disagree": 0}, "on_each_pair's_order": {"agree": 1, "disagree": 0}, "mean_difference": -0.07, "mean_absolute_difference_as_percent_of_the_mean_size": 10.9, "mean_absolute_difference_in_changes_between_members_as_percent_of_their_mean_size": 0.0}, "RPBE against r²SCAN+rVV10": {"on_each_member's_sign": {"agree": 2, "disagree": 0}, "on_each_pair's_order": {"agree": 1, "disagree": 0}, "mean_difference": 0.37, "mean_absolute_difference_as_percent_of_the_mean_size": 57.4, "mean_absolute_difference_in_changes_between_members_as_percent_of_their_mean_size": 35.3}}}]}